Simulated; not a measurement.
{"material": "amorphous Ca₀.₉Hf₀.₁O₁.₁ on GaN", "family": "amorphous insulators on GaN and silicon carbide", "design": {"channel": "GaN", "host": "Ca", "guest": "Hf", "share": 0.1, "nitrogen": 0}, "what": "one periodic stack of amorphous Ca₀.₉Hf₀.₁O₁.₁ and GaN(0001), with two interfaces", "formula": "Ca50Ga120Hf5H18N120O69", "method": "Quenched from the melt with the learned potential PET-MAD, and partly relaxed in r²SCAN with the channel's inner planes held. The barriers use this stack's line-up, HSE06 edges for the channel, and dielectric-dependent PBE0 edges for the vibrating glass. The channel is two mirrored halves, whose backs are capped with hydrogen and face each other across a gap.", "check_against_measurements": {"summary": "Barriers for holes were compared with 18 photoemission values from three groups, mostly of simple oxides on GaN. A change of insulator within one group's values was 0.63 eV off, against 1.03 eV for predicting no change, but among the metal oxides alone it was hardly better than predicting no change. Barriers for electrons failed the same check (1.6 eV off, no better than no change), and oxynitrides, the interface's own dipole and the other properties are unchecked.", "properties": {"barrier for holes": {"bar": "missed, with an error in a change of 0.63 eV, where 0.5 was allowed and predicting no change gives 1.03", "least_change_taken_as_resolved": "0.65 eV"}}, "failed": {"barrier for electrons": "an error in a change of 1.63 eV, against a bar of 0.50 and 1.60 for predicting no change"}}, "known_limit": "Against 12 measured cases on GaN and SiC, ten of this method's conduction edges were within about 0.8 eV, as often high as low. MgO's was about 3 eV too low, and that of an oxide of Al and Ti 1.5 eV too high. So a change in the barrier for electrons between insulators was no better than predicting none.", "caveats": ["By our own rule, a cell is partly crystallised if its cations' strongest Bragg peak is over half a perfect crystal's. Glassy ones have 0.15 to 0.4 of it, and some lie between.", "The hybrid's gaps of these glasses can miss those of real films by about 2 eV either way. Silica's is 9.9 eV against a measured 8.9 (Afanas'ev and Stesmans, 2000), and MgO's barriers on GaN are 2.3 eV for holes and 0.1 for electrons, against a measured 1.2 and 2.8 (Supardan and colleagues, 2019)."], "quench_ps": 13.8, "partly_crystallised": false, "strongest_bragg_peak_of_the_cations": 0.236, "barriers_ev": {"electrons": 1.57, "holes": 0.192}, "r2scan_gap_at_one_k_point_ev": 1.534, "largest_force_left_ev_angstrom": 0.079, "structure_from_learned_potential": {"lattice_angstrom": [[9.567, 5.524, 0.0], [-9.567, 5.524, 0.0], [0.0, 0.0, 51.627]], "sites_fractional": [["Ga", 0.0041, 0.5044, 0.5339], ["Ga", 0.1795, 0.8409, 0.5456], ["Ga", 0.0005, 0.9957, 0.547], ["Ga", 0.1714, 0.3304, 0.545], ["Ga", 0.3223, 0.6528, 0.5432], ["Ga", 0.3398, 0.1685, 0.5456], ["Ga", 0.5047, 0.5012, 0.543], ["Ga", 0.6666, 0.8341, 0.5365], ["Ga", 0.503, 0.0044, 0.5452], ["Ga", 0.6732, 0.3362, 0.5452], ["Ga", 0.8497, 0.6682, 0.5448], ["Ga", 0.8359, 0.1684, 0.544], ["N", 0.1697, 0.673, 0.5294], ["N", 0.3404, 0.0049, 0.531], ["N", 0.1663, 0.1621, 0.5326], ["N", 0.335, 0.495, 0.5304], ["N", 0.4948, 0.828, 0.5322], ["N", 0.5065, 0.3353, 0.5315], ["N", 0.678, 0.6706, 0.5317], ["N", 0.8369, 0.0011, 0.5315], ["N", 0.6705, 0.1683, 0.5313], ["N", 0.8346, 0.5003, 0.5297], ["N", 0.0095, 0.8371, 0.532], ["N", 0.0059, 0.3357, 0.531], ["Ga", 0.1694, 0.6708, 0.4918], ["Ga", 0.3341, 0.0012, 0.4937], ["Ga", 0.1671, 0.1654, 0.4944], ["Ga", 0.3331, 0.4986, 0.4931], ["Ga", 0.4974, 0.8334, 0.493], ["Ga", 0.5001, 0.3322, 0.4938], ["Ga", 0.6681, 0.6651, 0.4928], ["Ga", 0.8366, 0.002, 0.4928], ["Ga", 0.6665, 0.167, 0.4938], ["Ga", 0.8302, 0.4996, 0.492], ["Ga", 0.002, 0.8346, 0.4942], ["Ga", 0.0012, 0.3312, 0.4924], ["N", 0.0, 0.5, 0.4808], ["N", 0.1667, 0.8333, 0.4808], ["N", 0.0, 0.0, 0.4808], ["N", 0.1667, 0.3333, 0.4808], ["N", 0.3333, 0.6667, 0.4808], ["N", 0.3333, 0.1667, 0.4808], ["N", 0.5, 0.5, 0.4808], ["N", 0.6667, 0.8333, 0.4808], ["N", 0.5, 0.0, 0.4808], ["N", 0.6667, 0.3333, 0.4808], ["N", 0.8333, 0.6667, 0.4808], ["N", 0.8333, 0.1667, 0.4808], ["Ga", 0.0, 0.5, 0.4429], ["Ga", 0.1667, 0.8333, 0.4429], ["Ga", 0.0, 0.0, 0.4429], ["Ga", 0.1667, 0.3333, 0.4429], ["Ga", 0.3333, 0.6667, 0.4429], ["Ga", 0.3333, 0.1667, 0.4429], ["Ga", 0.5, 0.5, 0.4429], ["Ga", 0.6667, 0.8333, 0.4429], ["Ga", 0.5, 0.0, 0.4429], ["Ga", 0.6667, 0.3333, 0.4429], ["Ga", 0.8333, 0.6667, 0.4429], ["Ga", 0.8333, 0.1667, 0.4429], ["N", 0.1667, 0.6667, 0.4305], ["N", 0.3333, 1.0, 0.4305], ["N", 0.1667, 0.1667, 0.4305], ["N", 0.3333, 0.5, 0.4305], ["N", 0.5, 0.8333, 0.4305], ["N", 0.5, 0.3333, 0.4305], ["N", 0.6667, 0.6667, 0.4305], ["N", 0.8333, 1.0, 0.4305], ["N", 0.6667, 0.1667, 0.4305], ["N", 0.8333, 0.5, 0.4305], ["N", 0.0, 0.8333, 0.4305], ["N", 1.0, 0.3333, 0.4305], ["Ga", 0.1667, 0.6667, 0.3926], ["Ga", 0.3333, 1.0, 0.3926], ["Ga", 0.1667, 0.1667, 0.3926], ["Ga", 0.3333, 0.5, 0.3926], ["Ga", 0.5, 0.8333, 0.3926], ["Ga", 0.5, 0.3333, 0.3926], ["Ga", 0.6667, 0.6667, 0.3926], ["Ga", 0.8333, 1.0, 0.3926], ["Ga", 0.6667, 0.1667, 0.3926], ["Ga", 0.8333, 0.5, 0.3926], ["Ga", 0.0, 0.8333, 0.3926], ["Ga", 1.0, 0.3333, 0.3926], ["N", 0.0, 0.5, 0.3802], ["N", 0.1667, 0.8333, 0.3802], ["N", 0.0, 0.0, 0.3802], ["N", 0.1667, 0.3333, 0.3802], ["N", 0.3333, 0.6667, 0.3802], ["N", 0.3333, 0.1667, 0.3802], ["N", 0.5, 0.5, 0.3802], ["N", 0.6667, 0.8333, 0.3802], ["N", 0.5, 0.0, 0.3802], ["N", 0.6667, 0.3333, 0.3802], ["N", 0.8333, 0.6667, 0.3802], ["N", 0.8333, 0.1667, 0.3802], ["Ga", 0.0, 0.5, 0.3422], ["Ga", 0.1667, 0.8333, 0.3422], ["Ga", 0.0, 0.0, 0.3422], ["Ga", 0.1667, 0.3333, 0.3422], ["Ga", 0.3333, 0.6667, 0.3422], ["Ga", 0.3333, 0.1667, 0.3422], ["Ga", 0.5, 0.5, 0.3422], ["Ga", 0.6667, 0.8333, 0.3422], ["Ga", 0.5, 0.0, 0.3422], ["Ga", 0.6667, 0.3333, 0.3422], ["Ga", 0.8333, 0.6667, 0.3422], ["Ga", 0.8333, 0.1667, 0.3422], ["N", 0.1667, 0.6667, 0.3298], ["N", 0.3333, 1.0, 0.3298], ["N", 0.1667, 0.1667, 0.3298], ["N", 0.3333, 0.5, 0.3298], ["N", 0.5, 0.8333, 0.3298], ["N", 0.5, 0.3333, 0.3298], ["N", 0.6667, 0.6667, 0.3298], ["N", 0.8333, 1.0, 0.3298], ["N", 0.6667, 0.1667, 0.3298], ["N", 0.8333, 0.5, 0.3298], ["N", 0.0, 0.8333, 0.3298], ["N", 1.0, 0.3333, 0.3298], ["H", 0.3333, 1.0, 0.3101], ["H", 0.1667, 0.1667, 0.3101], ["H", 0.3333, 0.5, 0.3101], ["H", 0.5, 0.8333, 0.3101], ["H", 0.6667, 0.6667, 0.3101], ["H", 0.6667, 0.1667, 0.3101], ["H", 0.8333, 0.5, 0.3101], ["H", 0.0, 0.8333, 0.3101], ["H", 1.0, 0.3333, 0.3101], ["Ga", 0.0022, 0.4924, 0.9983], ["Ga", 0.1499, 0.8213, 0.9978], ["Ga", 0.0082, 0.017, 0.9992], ["Ga", 0.1764, 0.3402, 0.0013], ["Ga", 0.3396, 0.6769, 0.9968], ["Ga", 0.3348, 0.1608, 0.999], ["Ga", 0.4944, 0.4959, 0.9977], ["Ga", 0.6741, 0.8312, 0.0001], ["Ga", 0.5033, 0.002, 0.0003], ["Ga", 0.6647, 0.337, 0.9975], ["Ga", 0.8323, 0.6664, 0.0075], ["Ga", 0.8312, 0.1666, 0.0088], ["N", 0.1647, 0.6631, 0.0109], ["N", 0.3269, 0.9875, 0.0114], ["N", 0.175, 0.1718, 0.0133], ["N", 0.339, 0.5118, 0.0124], ["N", 0.5081, 0.8369, 0.0118], ["N", 0.4998, 0.3313, 0.0119], ["N", 0.6627, 0.6605, 0.0131], ["N", 0.8355, 0.0012, 0.0135], ["N", 0.6666, 0.173, 0.013], ["N", 0.8365, 0.4995, 0.0116], ["N", 0.9961, 0.84, 0.0124], ["N", 0.0018, 0.3309, 0.0138], ["Ga", 0.1676, 0.6667, 0.0491], ["Ga", 0.3319, 0.9983, 0.0495], ["Ga", 0.1686, 0.1677, 0.0504], ["Ga", 0.3352, 0.5029, 0.0498], ["Ga", 0.5, 0.8329, 0.0496], ["Ga", 0.4995, 0.3332, 0.0494], ["Ga", 0.6634, 0.665, 0.051], ["Ga", 0.8338, 0.9978, 0.0514], ["Ga", 0.6639, 0.1674, 0.0512], ["Ga", 0.8336, 0.4972, 0.0505], ["Ga", 0.0023, 0.8364, 0.0508], ["Ga", 0.0029, 0.3355, 0.0515], ["N", 0.0, 0.5, 0.0627], ["N", 0.1667, 0.8333, 0.0627], ["N", 0.0, 0.0, 0.0627], ["N", 0.1667, 0.3333, 0.0627], ["N", 0.3333, 0.6667, 0.0627], ["N", 0.3333, 0.1667, 0.0627], ["N", 0.5, 0.5, 0.0627], ["N", 0.6667, 0.8333, 0.0627], ["N", 0.5, 0.0, 0.0627], ["N", 0.6667, 0.3333, 0.0627], ["N", 0.8333, 0.6667, 0.0627], ["N", 0.8333, 0.1667, 0.0627], ["Ga", 0.0, 0.5, 0.1006], ["Ga", 0.1667, 0.8333, 0.1006], ["Ga", 0.0, 0.0, 0.1006], ["Ga", 0.1667, 0.3333, 0.1006], ["Ga", 0.3333, 0.6667, 0.1006], ["Ga", 0.3333, 0.1667, 0.1006], ["Ga", 0.5, 0.5, 0.1006], ["Ga", 0.6667, 0.8333, 0.1006], ["Ga", 0.5, 0.0, 0.1006], ["Ga", 0.6667, 0.3333, 0.1006], ["Ga", 0.8333, 0.6667, 0.1006], ["Ga", 0.8333, 0.1667, 0.1006], ["N", 0.1667, 0.6667, 0.113], ["N", 0.3333, 1.0, 0.113], ["N", 0.1667, 0.1667, 0.113], ["N", 0.3333, 0.5, 0.113], ["N", 0.5, 0.8333, 0.113], ["N", 0.5, 0.3333, 0.113], ["N", 0.6667, 0.6667, 0.113], ["N", 0.8333, 1.0, 0.113], ["N", 0.6667, 0.1667, 0.113], ["N", 0.8333, 0.5, 0.113], ["N", 0.0, 0.8333, 0.113], ["N", 1.0, 0.3333, 0.113], ["Ga", 0.1667, 0.6667, 0.1509], ["Ga", 0.3333, 1.0, 0.1509], ["Ga", 0.1667, 0.1667, 0.1509], ["Ga", 0.3333, 0.5, 0.1509], ["Ga", 0.5, 0.8333, 0.1509], ["Ga", 0.5, 0.3333, 0.1509], ["Ga", 0.6667, 0.6667, 0.1509], ["Ga", 0.8333, 1.0, 0.1509], ["Ga", 0.6667, 0.1667, 0.1509], ["Ga", 0.8333, 0.5, 0.1509], ["Ga", 0.0, 0.8333, 0.1509], ["Ga", 1.0, 0.3333, 0.1509], ["N", 0.0, 0.5, 0.1633], ["N", 0.1667, 0.8333, 0.1633], ["N", 0.0, 0.0, 0.1633], ["N", 0.1667, 0.3333, 0.1633], ["N", 0.3333, 0.6667, 0.1633], ["N", 0.3333, 0.1667, 0.1633], ["N", 0.5, 0.5, 0.1633], ["N", 0.6667, 0.8333, 0.1633], ["N", 0.5, 0.0, 0.1633], ["N", 0.6667, 0.3333, 0.1633], ["N", 0.8333, 0.6667, 0.1633], ["N", 0.8333, 0.1667, 0.1633], ["Ga", 0.0, 0.5, 0.2012], ["Ga", 0.1667, 0.8333, 0.2012], ["Ga", 0.0, 0.0, 0.2012], ["Ga", 0.1667, 0.3333, 0.2012], ["Ga", 0.3333, 0.6667, 0.2012], ["Ga", 0.3333, 0.1667, 0.2012], ["Ga", 0.5, 0.5, 0.2012], ["Ga", 0.6667, 0.8333, 0.2012], ["Ga", 0.5, 0.0, 0.2012], ["Ga", 0.6667, 0.3333, 0.2012], ["Ga", 0.8333, 0.6667, 0.2012], ["Ga", 0.8333, 0.1667, 0.2012], ["N", 0.1667, 0.6667, 0.2136], ["N", 0.3333, 1.0, 0.2136], ["N", 0.1667, 0.1667, 0.2136], ["N", 0.3333, 0.5, 0.2136], ["N", 0.5, 0.8333, 0.2136], ["N", 0.5, 0.3333, 0.2136], ["N", 0.6667, 0.6667, 0.2136], ["N", 0.8333, 1.0, 0.2136], ["N", 0.6667, 0.1667, 0.2136], ["N", 0.8333, 0.5, 0.2136], ["N", 0.0, 0.8333, 0.2136], ["N", 1.0, 0.3333, 0.2136], ["H", 0.3333, 1.0, 0.2334], ["H", 0.1667, 0.1667, 0.2334], ["H", 0.3333, 0.5, 0.2334], ["H", 0.5, 0.8333, 0.2334], ["H", 0.6667, 0.6667, 0.2334], ["H", 0.6667, 0.1667, 0.2334], ["H", 0.8333, 0.5, 0.2334], ["H", 0.0, 0.8333, 0.2334], ["H", 1.0, 0.3333, 0.2334], ["Ca", 0.7178, 0.6111, 0.6684], ["O", 0.6961, 0.578, 0.6268], ["O", 0.3329, 0.1321, 0.9646], ["Hf", 0.1936, 0.6758, 0.6539], ["Ca", 0.6849, 0.1792, 0.6019], ["O", 0.8183, 0.6685, 0.9209], ["O", 0.5511, 0.6427, 0.8049], ["Hf", 0.6363, 0.1898, 0.9358], ["O", 0.1055, 0.3292, 0.9143], ["Hf", 0.0611, 0.7951, 0.8164], ["Ca", 0.2457, 0.7171, 0.8795], ["Ca", 0.3908, 0.7945, 0.5984], ["O", 0.2057, 0.777, 0.8424], ["O", 0.468, 0.0649, 0.9151], ["Ca", 0.7176, 0.2723, 0.6661], ["O", 0.1561, 0.4268, 0.8029], ["Ca", 0.6131, 0.6897, 0.7193], ["O", 0.7146, 0.8267, 0.9661], ["Ca", 0.0492, 0.8217, 0.6044], ["O", 0.1145, 0.1131, 0.752], ["O", 0.1697, 0.787, 0.6825], ["O", 0.5688, 0.8543, 0.6891], ["Hf", 0.1333, 0.2735, 0.7765], ["Ca", 0.1811, 0.5942, 0.7671], ["O", 0.8962, 0.032, 0.6496], ["Ca", 0.8536, 0.6021, 0.8809], ["O", 0.144, 0.4995, 0.6753], ["Hf", 0.5286, 0.7457, 0.7753], ["O", 0.8562, 0.8146, 0.6927], ["O", 0.5134, 0.006, 0.5801], ["Ca", 0.8649, 0.5794, 0.7691], ["O", 0.2313, 0.9778, 0.8042], ["Ca", 0.3291, 0.1775, 0.8265], ["O", 0.3785, 0.8694, 0.6427], ["Ca", 0.3938, 0.9249, 0.8201], ["Ca", 0.2535, 0.2919, 0.7206], ["O", 0.0458, 0.6287, 0.7991], ["O", 0.9763, 0.971, 0.5827], ["O", 0.3359, 0.6183, 0.636], ["Ca", 0.7069, 0.706, 0.594], ["O", 0.4241, 0.2754, 0.7407], ["O", 0.8735, 0.6607, 0.5796], ["O", 0.8048, 0.4855, 0.6854], ["Ca", 0.3143, 0.9432, 0.9479], ["O", 0.0607, 0.642, 0.626], ["O", 0.1283, 0.3772, 0.7454], ["Ca", 0.6133, 0.4841, 0.9321], ["O", 0.0213, 0.5873, 0.7394], ["O", 0.4326, 0.5932, 0.7517], ["O", 0.1589, 0.3213, 0.5806], ["Ca", 0.3685, 0.0306, 0.61], ["O", 0.1815, 0.3594, 0.967], ["Ca", 0.9724, 0.2163, 0.9492], ["O", 0.2586, 0.6047, 0.5763], ["O", 0.6794, 0.3506, 0.9621], ["Ca", 0.5304, 0.2609, 0.8817], ["O", 0.5526, 0.2194, 0.6306], ["Ca", 0.4173, 0.9418, 0.6868], ["Ca", 0.3252, 0.4562, 0.6651], ["Ca", 0.9297, 0.5691, 0.9395], ["O", 0.427, 0.3522, 0.907], ["O", 0.5086, 0.1702, 0.6877], ["Ca", 0.9562, 0.682, 0.7076], ["O", 0.7093, 0.5712, 0.7394], ["Ca", 0.9046, 0.9455, 0.769], ["Ca", 0.0504, 0.9797, 0.6676], ["Ca", 0.7104, 0.322, 0.8297], ["O", 0.2858, 0.5651, 0.8603], ["O", 0.9161, 0.3382, 0.8504], ["O", 0.4991, 0.1381, 0.8409], ["O", 0.5367, 0.0304, 0.9653], ["Ca", 0.0044, 0.2655, 0.6588], ["O", 0.9085, 0.78, 0.7926], ["Ca", 0.2724, 0.3847, 0.8843], ["Ca", 0.9299, 0.3471, 0.8939], ["Ca", 0.5288, 0.4503, 0.7694], ["O", 0.8821, 0.3142, 0.6274], ["O", 0.2189, 0.853, 0.58], ["O", 0.7056, 0.3589, 0.58], ["Ca", 0.7258, 0.6206, 0.8232], ["O", 0.0598, 0.5855, 0.9044], ["Ca", 0.2937, 0.099, 0.7647], ["Ca", 0.1925, 0.5248, 0.9416], ["O", 0.6886, 0.4415, 0.7971], ["Ca", 0.3496, 0.4804, 0.8248], ["O", 0.6697, 0.4565, 0.8569], ["O", 0.3552, 0.7262, 0.9615], ["Ca", 0.5269, 0.367, 0.6041], ["O", 0.0845, 0.7876, 0.9633], ["O", 0.9905, 0.4472, 0.964], ["O", 0.3923, 0.8025, 0.7851], ["Ca", 0.0976, 0.5364, 0.8326], ["O", 0.3526, 0.1817, 0.5807], ["Ca", 0.0107, 0.2147, 0.8342], ["O", 0.8594, 0.2198, 0.6908], ["O", 0.6906, 0.866, 0.7537], ["Ca", 0.9091, 0.8458, 0.948], ["Ca", 0.8424, 0.0264, 0.6079], ["O", 0.481, 0.4806, 0.9632], ["O", 0.5195, 0.5298, 0.5776], ["Ca", 0.5832, 0.88, 0.9448], ["Ca", 0.8372, 0.5033, 0.6145], ["O", 0.1837, 0.0103, 0.6326], ["Ca", 0.3749, 0.2041, 0.6587], ["O", 0.3148, 0.2936, 0.7914], ["O", 0.7307, 0.3516, 0.9098], ["O", 0.1862, 0.2163, 0.6802], ["Ca", 0.7954, 0.9938, 0.6924], ["O", 0.5098, 0.5005, 0.6895], ["O", 0.0158, 0.0543, 0.9647], ["O", 0.2219, 0.2663, 0.848], ["O", 0.9652, 0.1307, 0.7951], ["O", 0.6278, 0.846, 0.6074], ["Ca", 0.5989, 0.3756, 0.7122], ["Ca", 0.0242, 0.4038, 0.5923], ["Ca", 0.5447, 0.8027, 0.6475], ["Ca", 0.1757, 0.1612, 0.604], ["O", 0.9313, 0.7419, 0.8464], ["O", 0.8584, 0.1853, 0.5785], ["Ca", 0.0052, 0.4191, 0.7122], ["Ca", 0.2951, 0.2806, 0.9437], ["O", 0.7602, 0.1139, 0.9303], ["Ca", 0.3431, 0.4979, 0.6014], ["O", 0.3387, 0.3411, 0.6293]]}, "structure_after_r2scan": {"lattice_angstrom": [[9.567, 5.524, 0.0], [-9.567, 5.524, 0.0], [0.0, 0.0, 51.627]], "sites_fractional": [["Ga", 0.0031, 0.5043, 0.5348], ["Ga", 0.1761, 0.8393, 0.5455], ["Ga", 0.9967, 0.9934, 0.5468], ["Ga", 0.1673, 0.3296, 0.5452], ["Ga", 0.3206, 0.6521, 0.543], ["Ga", 0.3363, 0.1668, 0.5455], ["Ga", 0.5011, 0.4992, 0.543], ["Ga", 0.6643, 0.8334, 0.5374], ["Ga", 0.4995, 0.003, 0.545], ["Ga", 0.6705, 0.335, 0.5455], ["Ga", 0.8456, 0.6662, 0.5451], ["Ga", 0.8332, 0.1677, 0.544], ["N", 0.168, 0.6724, 0.5293], ["N", 0.3372, 0.0037, 0.5308], ["N", 0.1634, 0.1614, 0.5326], ["N", 0.3323, 0.4935, 0.5303], ["N", 0.493, 0.8275, 0.532], ["N", 0.504, 0.3339, 0.5316], ["N", 0.6745, 0.6693, 0.5317], ["N", 0.8343, 0.0004, 0.5314], ["N", 0.6677, 0.1673, 0.5314], ["N", 0.833, 0.4989, 0.53], ["N", 0.0058, 0.8347, 0.5319], ["N", 0.0031, 0.3349, 0.5309], ["Ga", 0.1688, 0.6705, 0.492], ["Ga", 0.3337, 0.0011, 0.4938], ["Ga", 0.1666, 0.1653, 0.4946], ["Ga", 0.3328, 0.4983, 0.4932], ["Ga", 0.4973, 0.8333, 0.4932], ["Ga", 0.4999, 0.3321, 0.494], ["Ga", 0.6679, 0.6654, 0.4932], ["Ga", 0.836, 0.0017, 0.4931], ["Ga", 0.6661, 0.167, 0.494], ["Ga", 0.8303, 0.4994, 0.4924], ["Ga", 0.0016, 0.8343, 0.4943], ["Ga", 0.001, 0.3315, 0.4927], ["N", 0.0, 0.5, 0.4808], ["N", 0.1667, 0.8333, 0.4808], ["N", 0.0, 0.0, 0.4808], ["N", 0.1667, 0.3333, 0.4808], ["N", 0.3333, 0.6667, 0.4808], ["N", 0.3333, 0.1667, 0.4808], ["N", 0.5, 0.5, 0.4808], ["N", 0.6667, 0.8333, 0.4808], ["N", 0.5, 0.0, 0.4808], ["N", 0.6667, 0.3333, 0.4808], ["N", 0.8333, 0.6667, 0.4808], ["N", 0.8333, 0.1667, 0.4808], ["Ga", 0.0, 0.5, 0.4429], ["Ga", 0.1667, 0.8333, 0.4429], ["Ga", 0.0, 0.0, 0.4429], ["Ga", 0.1667, 0.3333, 0.4429], ["Ga", 0.3333, 0.6667, 0.4429], ["Ga", 0.3333, 0.1667, 0.4429], ["Ga", 0.5, 0.5, 0.4429], ["Ga", 0.6667, 0.8333, 0.4429], ["Ga", 0.5, 0.0, 0.4429], ["Ga", 0.6667, 0.3333, 0.4429], ["Ga", 0.8333, 0.6667, 0.4429], ["Ga", 0.8333, 0.1667, 0.4429], ["N", 0.1667, 0.6667, 0.4305], ["N", 0.3333, 1.0, 0.4305], ["N", 0.1667, 0.1667, 0.4305], ["N", 0.3333, 0.5, 0.4305], ["N", 0.5, 0.8333, 0.4305], ["N", 0.5, 0.3333, 0.4305], ["N", 0.6667, 0.6667, 0.4305], ["N", 0.8333, 1.0, 0.4305], ["N", 0.6667, 0.1667, 0.4305], ["N", 0.8333, 0.5, 0.4305], ["N", 0.0, 0.8333, 0.4305], ["N", 1.0, 0.3333, 0.4305], ["Ga", 0.1667, 0.6667, 0.3926], ["Ga", 0.3333, 1.0, 0.3926], ["Ga", 0.1667, 0.1667, 0.3926], ["Ga", 0.3333, 0.5, 0.3926], ["Ga", 0.5, 0.8333, 0.3926], ["Ga", 0.5, 0.3333, 0.3926], ["Ga", 0.6667, 0.6667, 0.3926], ["Ga", 0.8333, 1.0, 0.3926], ["Ga", 0.6667, 0.1667, 0.3926], ["Ga", 0.8333, 0.5, 0.3926], ["Ga", 0.0, 0.8333, 0.3926], ["Ga", 1.0, 0.3333, 0.3926], ["N", 0.0, 0.5, 0.3802], ["N", 0.1667, 0.8333, 0.3802], ["N", 0.0, 0.0, 0.3802], ["N", 0.1667, 0.3333, 0.3802], ["N", 0.3333, 0.6667, 0.3802], ["N", 0.3333, 0.1667, 0.3802], ["N", 0.5, 0.5, 0.3802], ["N", 0.6667, 0.8333, 0.3802], ["N", 0.5, 0.0, 0.3802], ["N", 0.6667, 0.3333, 0.3802], ["N", 0.8333, 0.6667, 0.3802], ["N", 0.8333, 0.1667, 0.3802], ["Ga", 0.0, 0.5, 0.3422], ["Ga", 0.1667, 0.8333, 0.3422], ["Ga", 0.0, 0.0, 0.3422], ["Ga", 0.1667, 0.3333, 0.3422], ["Ga", 0.3333, 0.6667, 0.3422], ["Ga", 0.3333, 0.1667, 0.3422], ["Ga", 0.5, 0.5, 0.3422], ["Ga", 0.6667, 0.8333, 0.3422], ["Ga", 0.5, 0.0, 0.3422], ["Ga", 0.6667, 0.3333, 0.3422], ["Ga", 0.8333, 0.6667, 0.3422], ["Ga", 0.8333, 0.1667, 0.3422], ["N", 0.1667, 0.6667, 0.3298], ["N", 0.3333, 1.0, 0.3298], ["N", 0.1667, 0.1667, 0.3298], ["N", 0.3333, 0.5, 0.3298], ["N", 0.5, 0.8333, 0.3298], ["N", 0.5, 0.3333, 0.3298], ["N", 0.6667, 0.6667, 0.3298], ["N", 0.8333, 1.0, 0.3298], ["N", 0.6667, 0.1667, 0.3298], ["N", 0.8333, 0.5, 0.3298], ["N", 0.0, 0.8333, 0.3298], ["N", 1.0, 0.3333, 0.3298], ["H", 0.3333, 1.0, 0.3101], ["H", 0.1667, 0.1667, 0.3101], ["H", 0.3333, 0.5, 0.3101], ["H", 0.5, 0.8333, 0.3101], ["H", 0.6667, 0.6667, 0.3101], ["H", 0.6667, 0.1667, 0.3101], ["H", 0.8333, 0.5, 0.3101], ["H", 0.0, 0.8333, 0.3101], ["H", 1.0, 0.3333, 0.3101], ["Ga", 0.9996, 0.4924, 0.9981], ["Ga", 0.1468, 0.8205, 0.9977], ["Ga", 0.0073, 0.0169, 0.9987], ["Ga", 0.1744, 0.3408, 0.0009], ["Ga", 0.3371, 0.6762, 0.9965], ["Ga", 0.3335, 0.1611, 0.9988], ["Ga", 0.4927, 0.4954, 0.9973], ["Ga", 0.6719, 0.8317, 0.9995], ["Ga", 0.5011, 0.0017, 0.0001], ["Ga", 0.6632, 0.337, 0.9975], ["Ga", 0.832, 0.6672, 0.0072], ["Ga", 0.8301, 0.1669, 0.0088], ["N", 0.163, 0.6633, 0.0109], ["N", 0.3252, 0.9876, 0.0113], ["N", 0.1738, 0.1727, 0.013], ["N", 0.3376, 0.5117, 0.0122], ["N", 0.5059, 0.8365, 0.0116], ["N", 0.4984, 0.3314, 0.0119], ["N", 0.6618, 0.6612, 0.0126], ["N", 0.8344, 0.0011, 0.0133], ["N", 0.665, 0.1725, 0.0129], ["N", 0.8346, 0.4996, 0.0116], ["N", 0.9956, 0.8409, 0.0126], ["N", 0.0005, 0.3317, 0.0138], ["Ga", 0.1674, 0.6667, 0.0489], ["Ga", 0.3314, 0.9982, 0.0493], ["Ga", 0.1685, 0.1679, 0.0501], ["Ga", 0.335, 0.503, 0.0495], ["Ga", 0.4997, 0.8327, 0.0494], ["Ga", 0.4991, 0.3332, 0.0493], ["Ga", 0.6631, 0.6649, 0.0506], ["Ga", 0.8337, 0.9977, 0.0511], ["Ga", 0.6635, 0.1674, 0.051], ["Ga", 0.8335, 0.4975, 0.0503], ["Ga", 0.0022, 0.8366, 0.0507], ["Ga", 0.0029, 0.3356, 0.0513], ["N", 0.0, 0.5, 0.0627], ["N", 0.1667, 0.8333, 0.0627], ["N", 0.0, 0.0, 0.0627], ["N", 0.1667, 0.3333, 0.0627], ["N", 0.3333, 0.6667, 0.0627], ["N", 0.3333, 0.1667, 0.0627], ["N", 0.5, 0.5, 0.0627], ["N", 0.6667, 0.8333, 0.0627], ["N", 0.5, 0.0, 0.0627], ["N", 0.6667, 0.3333, 0.0627], ["N", 0.8333, 0.6667, 0.0627], ["N", 0.8333, 0.1667, 0.0627], ["Ga", 0.0, 0.5, 0.1006], ["Ga", 0.1667, 0.8333, 0.1006], ["Ga", 0.0, 0.0, 0.1006], ["Ga", 0.1667, 0.3333, 0.1006], ["Ga", 0.3333, 0.6667, 0.1006], ["Ga", 0.3333, 0.1667, 0.1006], ["Ga", 0.5, 0.5, 0.1006], ["Ga", 0.6667, 0.8333, 0.1006], ["Ga", 0.5, 0.0, 0.1006], ["Ga", 0.6667, 0.3333, 0.1006], ["Ga", 0.8333, 0.6667, 0.1006], ["Ga", 0.8333, 0.1667, 0.1006], ["N", 0.1667, 0.6667, 0.113], ["N", 0.3333, 1.0, 0.113], ["N", 0.1667, 0.1667, 0.113], ["N", 0.3333, 0.5, 0.113], ["N", 0.5, 0.8333, 0.113], ["N", 0.5, 0.3333, 0.113], ["N", 0.6667, 0.6667, 0.113], ["N", 0.8333, 1.0, 0.113], ["N", 0.6667, 0.1667, 0.113], ["N", 0.8333, 0.5, 0.113], ["N", 0.0, 0.8333, 0.113], ["N", 1.0, 0.3333, 0.113], ["Ga", 0.1667, 0.6667, 0.1509], ["Ga", 0.3333, 1.0, 0.1509], ["Ga", 0.1667, 0.1667, 0.1509], ["Ga", 0.3333, 0.5, 0.1509], ["Ga", 0.5, 0.8333, 0.1509], ["Ga", 0.5, 0.3333, 0.1509], ["Ga", 0.6667, 0.6667, 0.1509], ["Ga", 0.8333, 1.0, 0.1509], ["Ga", 0.6667, 0.1667, 0.1509], ["Ga", 0.8333, 0.5, 0.1509], ["Ga", 0.0, 0.8333, 0.1509], ["Ga", 1.0, 0.3333, 0.1509], ["N", 0.0, 0.5, 0.1633], ["N", 0.1667, 0.8333, 0.1633], ["N", 0.0, 0.0, 0.1633], ["N", 0.1667, 0.3333, 0.1633], ["N", 0.3333, 0.6667, 0.1633], ["N", 0.3333, 0.1667, 0.1633], ["N", 0.5, 0.5, 0.1633], ["N", 0.6667, 0.8333, 0.1633], ["N", 0.5, 0.0, 0.1633], ["N", 0.6667, 0.3333, 0.1633], ["N", 0.8333, 0.6667, 0.1633], ["N", 0.8333, 0.1667, 0.1633], ["Ga", 0.0, 0.5, 0.2012], ["Ga", 0.1667, 0.8333, 0.2012], ["Ga", 0.0, 0.0, 0.2012], ["Ga", 0.1667, 0.3333, 0.2012], ["Ga", 0.3333, 0.6667, 0.2012], ["Ga", 0.3333, 0.1667, 0.2012], ["Ga", 0.5, 0.5, 0.2012], ["Ga", 0.6667, 0.8333, 0.2012], ["Ga", 0.5, 0.0, 0.2012], ["Ga", 0.6667, 0.3333, 0.2012], ["Ga", 0.8333, 0.6667, 0.2012], ["Ga", 0.8333, 0.1667, 0.2012], ["N", 0.1667, 0.6667, 0.2136], ["N", 0.3333, 1.0, 0.2136], ["N", 0.1667, 0.1667, 0.2136], ["N", 0.3333, 0.5, 0.2136], ["N", 0.5, 0.8333, 0.2136], ["N", 0.5, 0.3333, 0.2136], ["N", 0.6667, 0.6667, 0.2136], ["N", 0.8333, 1.0, 0.2136], ["N", 0.6667, 0.1667, 0.2136], ["N", 0.8333, 0.5, 0.2136], ["N", 0.0, 0.8333, 0.2136], ["N", 1.0, 0.3333, 0.2136], ["H", 0.3333, 1.0, 0.2334], ["H", 0.1667, 0.1667, 0.2334], ["H", 0.3333, 0.5, 0.2334], ["H", 0.5, 0.8333, 0.2334], ["H", 0.6667, 0.6667, 0.2334], ["H", 0.6667, 0.1667, 0.2334], ["H", 0.8333, 0.5, 0.2334], ["H", 0.0, 0.8333, 0.2334], ["H", 1.0, 0.3333, 0.2334], ["Ca", 0.69, 0.5928, 0.6691], ["O", 0.6851, 0.5727, 0.6272], ["O", 0.3286, 0.1315, 0.9644], ["Hf", 0.1813, 0.6616, 0.6528], ["Ca", 0.6737, 0.1728, 0.6018], ["O", 0.8058, 0.6643, 0.9207], ["O", 0.5276, 0.6295, 0.8044], ["Hf", 0.6266, 0.1874, 0.9356], ["O", 0.0913, 0.3236, 0.9144], ["Hf", 0.0371, 0.7809, 0.8161], ["Ca", 0.2307, 0.711, 0.879], ["Ca", 0.3818, 0.7912, 0.5984], ["O", 0.1837, 0.7647, 0.8421], ["O", 0.4591, 0.0596, 0.915], ["Ca", 0.6952, 0.253, 0.6666], ["O", 0.1291, 0.4097, 0.8028], ["Ca", 0.5832, 0.6674, 0.7195], ["O", 0.7077, 0.8298, 0.9652], ["Ca", 0.0384, 0.8108, 0.6044], ["O", 0.0906, 0.0993, 0.7515], ["O", 0.1489, 0.7689, 0.6809], ["O", 0.5453, 0.8345, 0.6891], ["Hf", 0.1077, 0.2581, 0.776], ["Ca", 0.1577, 0.5796, 0.7667], ["O", 0.8638, 0.0113, 0.65], ["Ca", 0.8336, 0.5921, 0.8804], ["O", 0.123, 0.4836, 0.674], ["Hf", 0.5055, 0.7336, 0.7751], ["O", 0.8342, 0.7971, 0.6921], ["O", 0.5029, 0.0024, 0.5798], ["Ca", 0.8409, 0.5659, 0.7685], ["O", 0.2062, 0.9643, 0.8042], ["Ca", 0.3007, 0.1623, 0.8268], ["O", 0.364, 0.8607, 0.642], ["Ca", 0.37, 0.914, 0.8196], ["Ca", 0.2323, 0.2773, 0.7201], ["O", 0.0233, 0.6156, 0.7986], ["O", 0.9681, 0.9657, 0.5822], ["O", 0.3291, 0.6126, 0.636], ["Ca", 0.698, 0.6995, 0.5944], ["O", 0.3998, 0.2587, 0.7408], ["O", 0.863, 0.6544, 0.5798], ["O", 0.7809, 0.4681, 0.6844], ["Ca", 0.3063, 0.941, 0.9478], ["O", 0.0522, 0.6226, 0.6237], ["O", 0.1049, 0.3633, 0.7448], ["Ca", 0.6011, 0.4761, 0.9311], ["O", 0.9997, 0.5753, 0.7386], ["O", 0.4073, 0.5793, 0.752], ["O", 0.1511, 0.3196, 0.5805], ["Ca", 0.356, 0.0243, 0.6105], ["O", 0.1744, 0.3596, 0.9667], ["Ca", 0.9638, 0.2139, 0.9492], ["O", 0.2553, 0.6032, 0.5758], ["O", 0.6741, 0.349, 0.9621], ["Ca", 0.513, 0.2507, 0.8813], ["O", 0.5407, 0.2129, 0.6305], ["Ca", 0.3939, 0.9231, 0.6868], ["Ca", 0.3056, 0.4431, 0.6647], ["Ca", 0.9185, 0.5655, 0.9393], ["O", 0.4109, 0.3442, 0.9067], ["O", 0.4854, 0.151, 0.6875], ["Ca", 0.9374, 0.6669, 0.706], ["O", 0.6821, 0.551, 0.739], ["Ca", 0.8803, 0.9306, 0.7687], ["Ca", 0.0248, 0.9644, 0.6668], ["Ca", 0.6871, 0.3116, 0.8293], ["O", 0.2654, 0.5549, 0.8602], ["O", 0.8939, 0.3295, 0.8506], ["O", 0.4751, 0.1275, 0.8407], ["O", 0.5303, 0.0278, 0.9652], ["Ca", 0.9811, 0.2457, 0.6599], ["O", 0.8848, 0.7656, 0.7922], ["Ca", 0.2545, 0.3752, 0.8839], ["Ca", 0.9146, 0.3398, 0.8939], ["Ca", 0.5034, 0.4353, 0.7695], ["O", 0.8656, 0.2985, 0.6279], ["O", 0.2097, 0.8495, 0.5799], ["O", 0.6983, 0.3553, 0.5804], ["Ca", 0.7037, 0.6103, 0.8228], ["O", 0.0462, 0.5784, 0.9045], ["Ca", 0.2688, 0.0846, 0.7651], ["Ca", 0.1817, 0.5228, 0.9409], ["O", 0.6654, 0.4303, 0.7969], ["Ca", 0.326, 0.4668, 0.8241], ["O", 0.649, 0.4463, 0.8568], ["O", 0.3477, 0.7233, 0.9611], ["Ca", 0.5165, 0.3607, 0.6044], ["O", 0.0771, 0.786, 0.9635], ["O", 0.9831, 0.446, 0.964], ["O", 0.3687, 0.7898, 0.7845], ["Ca", 0.0766, 0.5256, 0.8323], ["O", 0.3449, 0.1771, 0.5805], ["Ca", 0.9874, 0.2071, 0.833], ["O", 0.8369, 0.2022, 0.6917], ["O", 0.6669, 0.8482, 0.7527], ["Ca", 0.8997, 0.8453, 0.9468], ["Ca", 0.8325, 0.0212, 0.6077], ["O", 0.4746, 0.4774, 0.9629], ["O", 0.5114, 0.5236, 0.5776], ["Ca", 0.572, 0.8771, 0.9438], ["Ca", 0.8221, 0.4907, 0.6167], ["O", 0.1661, 0.0014, 0.632], ["Ca", 0.3556, 0.1934, 0.6593], ["O", 0.2884, 0.2779, 0.7914], ["O", 0.7153, 0.348, 0.9097], ["O", 0.1616, 0.2009, 0.6792], ["Ca", 0.771, 0.9752, 0.6949], ["O", 0.481, 0.4727, 0.69], ["O", 0.0128, 0.0533, 0.9642], ["O", 0.1966, 0.2556, 0.848], ["O", 0.9392, 0.1163, 0.7944], ["O", 0.6169, 0.8407, 0.6056], ["Ca", 0.5763, 0.3547, 0.713], ["Ca", 0.0147, 0.4009, 0.5941], ["Ca", 0.5396, 0.8034, 0.647], ["Ca", 0.1664, 0.1559, 0.6032], ["O", 0.9085, 0.7292, 0.8461], ["O", 0.8509, 0.1834, 0.5785], ["Ca", 0.9844, 0.4051, 0.7121], ["Ca", 0.2841, 0.2764, 0.9437], ["O", 0.7526, 0.1149, 0.9296], ["Ca", 0.3356, 0.4942, 0.6016], ["O", 0.3267, 0.3326, 0.6288]]}, "definitions": "The barrier for holes is the channel's valence edge less the insulator's, and that for electrons is the insulator's conduction edge less the channel's. By our own rule, the glass's valence edge passes over one filled level for every 20 anions, which in oxides usually puts it 0.2 to 0.7 eV under the highest, and with nitrogen can put it further. Its conduction edge passes over up to as many empty levels that are spread over fewer than ten atoms.", "run_times": ["r²SCAN and HSE06 on the channel's crystal (4 atoms): 11 s on 16 vCPUs (Intel Xeon).", "melt, quench and vibrations of the glass with PET-MAD, 6 runs (109 atoms): 2,020 to 2,781 s each on 4 vCPUs (AMD EPYC).", "r²SCAN relaxation of the glass in the DFT code, 6 runs (109 atoms): 121 to 894 s each on 16 vCPUs (AMD EPYC).", "levels of the glass in the DFT code, once with HSE06 and twice with dielectric-dependent PBE0, 6 runs (109 atoms): 330 to 530 s each on 16 vCPUs (AMD EPYC).", "melt and quench of the insulator on the channel with PET-MAD, 10 runs (292 atoms): 1,151 to 2,296 s each on 16 vCPUs (AMD EPYC).", "r²SCAN relaxation of the stack in the DFT code, 10 runs (382 atoms): 377 to 1,140 s each on 16 vCPUs (AMD EPYC, Intel Xeon)."]}